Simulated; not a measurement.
{"material": "Ti₃Cu₄ on GaP(001)", "family": "metallic compounds on III–V and II–VI semiconductors", "design": {"semiconductor": "GaP", "face": "(001)", "contact": "Ti3Cu4"}, "name": "Ti₃Cu₄ on GaP(001)", "semiconductor": "GaP", "semiconductor_face": "(001)", "contact": "Ti3Cu4", "contact_structure": "relaxed from COD 1525233", "contact_space_group": "I4/mmm", "spin": "none, so any magnetic order is left out", "terminating_element": null, "segregated_element": null, "method": "Periodic cells of alternating semiconductor and contact, each with two interfaces and its own orientation of the contact, which takes the strain. The learned potential PET-MAD chose each cell's endings and arrangement. Our DFT code then relaxed all but the semiconductor's middle in r²SCAN (PAW, 480 eV). A barrier joins r²SCAN's Fermi level to the bulk's HSE06 band edges through the electrostatic potential in that middle, with spin–orbit coupling in the valence edge. It and the interface energy are means of the cell's two interfaces. The interface energy is against the bulk semiconductor and the strained contact, whose strain energy is the learned potential's, at the chemical potentials given, which are in the middle of any range that is left free, and against the pure element for any added atoms. That with no reservoir has each cell at the potentials that favour it least, of those that the two crystals allow. A relaxation has settled once its forces are under 0.12 eV/Å and the next step promises under 0.03 eV, or once they are under 0.35 eV/Å and two steps have gained under 0.03 eV.", "check_against_measurements": {"summary": "This method failed its comparison with measurements on such contacts. Against 47 published barriers of cleanly laid contacts on III–V crystals, nearly all pure metals and two on an antimony-covered face, it was 0.30 eV off (root mean square), and 0.19 eV too low on average. The difference between two contacts on one crystal was 0.22 eV off, which is worse than the 0.17 eV of predicting none, though the difference between two semiconductors under one metal did beat that. These compounds, the ordered alloys and interface energies are unchecked. So these values are this method's, and aren't known to be a real contact's.", "properties": {}}, "notes": ["every interface is clean and at 0 K; the search lets the outer 3 to 4 Å of each crystal mix, which for a reactive metal can take up most or all of the contact, as that may be only 11 Å thick", "the search is short and can miss the lowest arrangement, and the barriers have no image lowering or band bending", "the k-mesh is shifted to leave out the zone's centre, so states at a band's very edge aren't sampled; a negative barrier means that the Fermi level lies in the band, and its size is rough", "VASP supplied the band edges' small steps from the k-mesh to the true extrema, and the spin–orbit shift"], "caution": "Some of these results are doubtful; see the notes after them.", "electron_barrier_eV": 1.1, "hole_barrier_eV": 1.14, "hse06_band_gap_eV": 2.23, "interface_energy_J_per_m2": -0.41, "interface_energy_with_no_reservoir_J_per_m2": 0.25, "values_are": "means over the cells", "cells_without_a_result": 0, "barrier_standard_error_eV": 0.14, "barrier_standard_error_is": "from the 0.14 eV by which such a contact's cells usually scatter", "chemical_potentials_against_the_elements_eV": {"Ga": -0.53, "P": -0.53, "Ti": -0.16, "Cu": -0.12}, "cells": [{"contact_face": "(001)", "contact_strains_percent": [-2.3, -2.3], "area_angstrom2": 74.3, "formula": "Cu32Ga40P47Ti39", "electron_barrier_eV": 1.1, "hole_barrier_eV": 1.14, "interface_energy_J_per_m2": -0.41, "depth_of_the_deepest_atom_whose_bonding_differs_from_the_bulks_angstrom": 4.2, "k_mesh": [4, 4, 1], "largest_force_eV_per_angstrom": 0.057, "relaxation_settled": true, "thickest_mixed_layer_angstrom": 2.9, "contact_atoms": 71, "contact_atoms_over_3.6_angstrom_from_the_semiconductors": 38, "structure_from_the_learned_potential": {"lattice_angstrom": [[3.854, 7.707, 0.0], [-7.707, 3.854, 0.0], [-1.947, -3.187, 36.528]], "species": ["Cu", "Cu", "Cu", "Cu", "Cu", "Cu", "Cu", "Cu", "Ti", "Ti", "Ti", "Ti", "Ti", "Ti", "Ti", "Ti", "P", "P", "P", "Ti", "Ti", "P", "Ti", "P", "Ti", "Ti", "P", "Ti", "Ga", "Ti", "Ga", "Ga", "Ga", "Ga", "P", "P", "P", "P", "P", "Ga", "Ga", "Ga", "Ga", "Ga", "P", "P", "P", "P", "P", "Ga", "Ga", "Ga", "Ga", "Ga", "P", "P", "P", "P", "P", "Ga", "Ga", "Ga", "Ga", "Ga", "P", "P", "P", "P", "P", "Ga", "Ga", "Ga", "Ga", "Ga", "P", "P", "P", "P", "P", "Ga", "Ga", "Ga", "Ga", "Ga", "P", "P", "P", "P", "P", "Ga", "Ga", "Ga", "Ga", "Ga", "P", "P", "P", "P", "P", "Ga", "Ga", "Ga", "Ga", "Ga", "P", "P", "P", "P", "P", "P", "Ti", "Ti", "Ti", "Ti", "Ti", "Ti", "Ti", "Ti", "Ti", "Ti", "Ti", "Ti", "Ti", "Ti", "Ti", "Ti", "Cu", "Cu", "Cu", "Cu", "Cu", "Cu", "Cu", "Cu", "Cu", "Cu", "Cu", "Cu", "Cu", "Cu", "Cu", "Cu", "Ti", "Ti", "Ti", "Ti", "Ti", "Ti", "Ti", "Ti", "Cu", "Cu", "Cu", "Cu", "Cu", "Cu", "Cu", "Cu"], "cartesian_positions_angstrom": [[-4.404, 5.967, -14.848], [-0.702, 4.152, -14.722], [-3.765, 3.107, -14.631], [-1.97, 6.992, -14.59], [0.046, 1.089, -14.655], [-3.02, 10.129, -14.614], [0.861, 8.064, -14.52], [1.812, 5.371, -14.437], [1.37, 2.959, -13.587], [-3.855, 8.056, -13.275], [-1.812, 2.102, -13.172], [-1.239, 9.092, -12.965], [-5.584, 4.215, -13.044], [-2.84, 5.075, -12.985], [-0.139, 6.39, -12.78], [3.041, 7.12, -12.714], [-0.459, 3.968, -12.461], [-3.637, 3.035, -11.823], [-4.821, 6.353, -11.718], [1.634, 4.85, -11.371], [0.388, 2.023, -11.059], [-3.6, 9.181, -11.084], [-2.314, 7.061, -11.116], [-6.731, 3.56, -10.963], [0.754, 8.475, -10.924], [-1.732, 3.994, -10.469], [-0.191, 6.18, -10.218], [-4.595, 4.531, -10.095], [-1.434, 9.4, -9.301], [-4.541, 7.487, -9.445], [-1.294, 1.829, -8.932], [1.814, 5.84, -8.88], [-2.519, 5.817, -8.67], [-6.427, 5.758, -8.555], [-5.708, 3.7, -7.601], [-2.005, 7.771, -7.504], [-1.919, 3.803, -7.586], [1.934, 7.737, -7.523], [1.882, 3.895, -7.352], [-0.022, 7.716, -6.141], [-3.866, 3.838, -6.159], [-3.855, 7.722, -6.056], [0.043, -0.026, -6.176], [-0.097, 3.872, -6.096], [-3.854, 1.927, -4.769], [-3.854, 5.781, -4.769], [-3.854, 9.634, -4.769], [0.0, 1.927, -4.769], [0.0, 5.781, -4.769], [1.927, 5.781, -3.406], [-1.927, 1.927, -3.406], [-1.927, 5.781, -3.406], [-1.927, 9.634, -3.406], [-5.781, 5.781, -3.406], [1.927, 7.708, -2.044], [-1.927, 3.854, -2.044], [-1.927, 7.708, -2.044], [-5.781, 3.854, -2.044], [1.927, 3.854, -2.044], [-3.854, 7.708, -0.681], [0.0, 0.0, -0.681], [0.0, 3.854, -0.681], [0.0, 7.708, -0.681], [-3.854, 3.854, -0.681], [-3.854, 9.634, 0.681], [0.0, 1.927, 0.681], [0.0, 5.781, 0.681], [0.0, 9.634, 0.681], [-3.854, 5.781, 0.681], [-1.927, 5.781, 2.044], [-1.927, 9.634, 2.044], [-5.781, 5.781, 2.044], [1.927, 5.781, 2.044], [-1.927, 1.927, 2.044], [-1.927, 7.708, 3.406], [-5.781, 3.854, 3.406], [1.927, 3.854, 3.406], [1.927, 7.708, 3.406], [-1.927, 3.854, 3.406], [0.0, 3.854, 4.769], [0.0, 7.708, 4.769], [-3.854, 3.854, 4.769], [-3.854, 7.708, 4.769], [-3.854, 11.561, 4.769], [0.021, 5.773, 6.154], [-0.042, 9.641, 6.128], [-3.811, 5.773, 6.129], [-3.879, 9.64, 6.155], [-0.0, 1.926, 6.12], [-5.747, 5.77, 7.439], [-1.96, 1.939, 7.437], [-1.89, 5.754, 7.518], [-1.965, 9.663, 7.515], [1.925, 5.783, 7.558], [-1.928, 7.71, 8.859], [1.894, 7.768, 8.871], [-5.748, 7.651, 8.871], [-1.897, 3.806, 8.873], [-5.817, 3.9, 8.874], [0.04, 3.158, 10.083], [-0.043, 0.7, 10.09], [-3.859, 3.848, 10.174], [-0.042, 7.981, 10.212], [-3.811, 7.437, 10.213], [-0.691, 9.813, 11.69], [-3.175, 5.593, 11.675], [0.013, 6.718, 12.236], [-3.858, 8.7, 12.236], [2.96, 7.74, 12.261], [0.882, 3.816, 12.262], [-1.926, 7.699, 13.17], [-2.699, 10.635, 13.171], [-1.163, 4.789, 13.166], [1.928, 5.774, 13.21], [0.987, 8.797, 13.242], [-4.841, 6.625, 13.24], [-3.868, 3.859, 13.282], [-0.014, 1.93, 13.35], [-3.802, 8.651, 14.89], [-0.026, 6.769, 14.894], [2.974, 7.666, 14.934], [0.874, 3.879, 14.948], [-2.948, 5.788, 15.114], [-5.785, 4.827, 15.09], [-1.974, 2.945, 15.097], [-0.915, 9.595, 15.094], [1.932, 5.752, 16.391], [-4.908, 6.862, 16.466], [1.124, 8.609, 16.446], [-0.084, 1.925, 16.481], [-1.001, 4.935, 16.503], [-2.777, 10.553, 16.471], [-1.915, 7.657, 16.509], [-3.958, 3.843, 16.574], [3.018, 7.602, 17.727], [-3.815, 8.679, 17.715], [-0.814, 9.504, 17.756], [0.06, 6.767, 17.744], [0.841, 3.883, 17.742], [-5.84, 4.923, 17.78], [-3.024, 5.794, 17.783], [-1.979, 2.99, 17.779], [1.112, 8.628, 19.131], [1.962, 5.728, 19.15], [-2.738, 10.548, 19.104], [-1.912, 7.664, 19.223], [-1.062, 4.913, 19.23], [-0.06, 1.974, 19.194], [-4.888, 6.824, 19.207], [-3.935, 3.872, 19.264], [3.068, 7.606, 20.476], [-3.776, 8.704, 20.647], [-0.712, 9.446, 20.577], [0.105, 6.742, 20.634], [0.776, 3.904, 20.642], [-5.902, 4.953, 20.648], [-3.062, 5.8, 20.757], [-1.971, 2.986, 20.625]]}, "structure_relaxed_in_r2scan": {"lattice_angstrom": [[3.854, 7.707, 0.0], [-7.707, 3.854, 0.0], [-1.996, -3.197, 36.531]], "species": ["Cu", "Cu", "Cu", "Cu", "Cu", "Cu", "Cu", "Cu", "Ti", "Ti", "Ti", "Ti", "Ti", "Ti", "Ti", "Ti", "P", "P", "P", "Ti", "Ti", "P", "Ti", "P", "Ti", "Ti", "P", "Ti", "Ga", "Ti", "Ga", "Ga", "Ga", "Ga", "P", "P", "P", "P", "P", "Ga", "Ga", "Ga", "Ga", "Ga", "P", "P", "P", "P", "P", "Ga", "Ga", "Ga", "Ga", "Ga", "P", "P", "P", "P", "P", "Ga", "Ga", "Ga", "Ga", "Ga", "P", "P", "P", "P", "P", "Ga", "Ga", "Ga", "Ga", "Ga", "P", "P", "P", "P", "P", "Ga", "Ga", "Ga", "Ga", "Ga", "P", "P", "P", "P", "P", "Ga", "Ga", "Ga", "Ga", "Ga", "P", "P", "P", "P", "P", "Ga", "Ga", "Ga", "Ga", "Ga", "P", "P", "P", "P", "P", "P", "Ti", "Ti", "Ti", "Ti", "Ti", "Ti", "Ti", "Ti", "Ti", "Ti", "Ti", "Ti", "Ti", "Ti", "Ti", "Ti", "Cu", "Cu", "Cu", "Cu", "Cu", "Cu", "Cu", "Cu", "Cu", "Cu", "Cu", "Cu", "Cu", "Cu", "Cu", "Cu", "Ti", "Ti", "Ti", "Ti", "Ti", "Ti", "Ti", "Ti", "Cu", "Cu", "Cu", "Cu", "Cu", "Cu", "Cu", "Cu"], "cartesian_positions_angstrom": [[-4.453, 5.984, -14.84], [-0.739, 4.203, -14.716], [-3.754, 3.148, -14.655], [-1.922, 6.974, -14.628], [0.087, 1.115, -14.671], [-2.921, 10.108, -14.651], [0.974, 8.031, -14.553], [1.878, 5.381, -14.487], [1.346, 3.052, -13.596], [-3.791, 8.067, -13.308], [-1.768, 2.122, -13.197], [-1.123, 9.017, -13.101], [-5.599, 4.223, -13.028], [-2.818, 5.083, -13.015], [-0.081, 6.351, -12.799], [3.111, 7.085, -12.738], [-0.48, 3.98, -12.426], [-3.674, 3.026, -11.897], [-4.818, 6.384, -11.749], [1.615, 4.837, -11.354], [0.315, 2.026, -11.074], [-3.594, 9.149, -11.092], [-2.251, 7.071, -11.138], [-6.776, 3.581, -10.902], [0.782, 8.488, -10.949], [-1.793, 3.964, -10.467], [-0.163, 6.189, -10.248], [-4.615, 4.539, -10.141], [-1.348, 9.469, -9.338], [-4.61, 7.44, -9.478], [-1.357, 1.847, -8.896], [1.779, 5.816, -8.866], [-2.542, 5.804, -8.685], [-6.465, 5.745, -8.573], [-5.725, 3.704, -7.591], [-2.006, 7.787, -7.567], [-1.922, 3.812, -7.562], [1.939, 7.71, -7.518], [1.875, 3.883, -7.338], [-0.033, 7.712, -6.166], [-3.871, 3.841, -6.164], [-3.843, 7.723, -6.084], [0.039, -0.038, -6.173], [-0.099, 3.874, -6.09], [-3.854, 1.927, -4.769], [-3.854, 5.781, -4.769], [-3.854, 9.634, -4.769], [0.0, 1.927, -4.769], [0.0, 5.781, -4.769], [1.927, 5.781, -3.406], [-1.927, 1.927, -3.406], [-1.927, 5.781, -3.406], [-1.927, 9.634, -3.406], [-5.781, 5.781, -3.406], [1.927, 7.708, -2.044], [-1.927, 3.854, -2.044], [-1.927, 7.708, -2.044], [-5.781, 3.854, -2.044], [1.927, 3.854, -2.044], [-3.854, 7.708, -0.681], [0.0, 0.0, -0.681], [0.0, 3.854, -0.681], [0.0, 7.708, -0.681], [-3.854, 3.854, -0.681], [-3.854, 9.634, 0.681], [0.0, 1.927, 0.681], [0.0, 5.781, 0.681], [0.0, 9.634, 0.681], [-3.854, 5.781, 0.681], [-1.927, 5.781, 2.044], [-1.927, 9.634, 2.044], [-5.781, 5.781, 2.044], [1.927, 5.781, 2.044], [-1.927, 1.927, 2.044], [-1.927, 7.708, 3.406], [-5.781, 3.854, 3.406], [1.927, 3.854, 3.406], [1.927, 7.708, 3.406], [-1.927, 3.854, 3.406], [0.0, 3.854, 4.769], [0.0, 7.708, 4.769], [-3.854, 3.854, 4.769], [-3.854, 7.708, 4.769], [-3.854, 11.561, 4.769], [0.024, 5.773, 6.152], [-0.038, 9.642, 6.122], [-3.816, 5.774, 6.123], [-3.881, 9.643, 6.152], [0.0, 1.926, 6.122], [-5.748, 5.776, 7.45], [-1.96, 1.932, 7.448], [-1.894, 5.745, 7.511], [-1.96, 9.671, 7.507], [1.925, 5.783, 7.574], [-1.926, 7.711, 8.826], [1.883, 7.769, 8.886], [-5.742, 7.65, 8.884], [-1.889, 3.806, 8.875], [-5.821, 3.899, 8.876], [0.04, 3.152, 10.115], [-0.044, 0.708, 10.112], [-3.856, 3.854, 10.176], [-0.07, 7.96, 10.225], [-3.789, 7.467, 10.216], [-0.682, 9.836, 11.671], [-3.185, 5.588, 11.642], [-0.016, 6.716, 12.218], [-3.825, 8.702, 12.215], [2.942, 7.748, 12.256], [0.917, 3.817, 12.257], [-1.928, 7.696, 13.218], [-2.711, 10.649, 13.167], [-1.148, 4.778, 13.162], [1.932, 5.781, 13.203], [0.989, 8.818, 13.246], [-4.833, 6.606, 13.258], [-3.859, 3.872, 13.31], [-0.005, 1.935, 13.329], [-3.815, 8.66, 14.906], [-0.017, 6.764, 14.909], [2.948, 7.687, 14.943], [0.907, 3.879, 14.949], [-2.925, 5.778, 15.092], [-5.784, 4.812, 15.069], [-1.951, 2.936, 15.069], [-0.926, 9.626, 15.058], [1.943, 5.772, 16.408], [-4.88, 6.816, 16.46], [1.061, 8.63, 16.442], [-0.045, 1.938, 16.469], [-0.977, 4.892, 16.496], [-2.832, 10.557, 16.462], [-1.911, 7.684, 16.476], [-3.912, 3.849, 16.541], [2.98, 7.657, 17.722], [-3.822, 8.666, 17.708], [-0.867, 9.548, 17.745], [0.045, 6.764, 17.725], [0.892, 3.878, 17.727], [-5.827, 4.877, 17.763], [-2.973, 5.792, 17.769], [-1.96, 2.955, 17.763], [1.067, 8.655, 19.122], [1.954, 5.738, 19.136], [-2.776, 10.557, 19.102], [-1.912, 7.667, 19.195], [-1.02, 4.883, 19.202], [-0.044, 1.975, 19.183], [-4.862, 6.8, 19.175], [-3.916, 3.86, 19.226], [3.007, 7.647, 20.478], [-3.793, 8.693, 20.623], [-0.788, 9.476, 20.577], [0.083, 6.765, 20.636], [0.843, 3.886, 20.616], [-5.88, 4.929, 20.63], [-3.004, 5.775, 20.708], [-1.965, 2.969, 20.625]]}}], "notes_on_the_results": {"notes": ["in cell 1 the two interfaces together are rich in the semiconductor's anions, as the search could choose among a face's endings and add atoms; a real contact with fewer to draw on could have another barrier", "in its cell the two crystals have mixed, so the interface isn't abrupt: the barrier there is that of the mixed layer found, and not of the contact's own crystal and face, and the interface energy includes the heat of that reaction, as far as this thin cell and short search let it go", "the search could add or remove atoms at the chemical potentials given, as if from a reservoir, and the interface energy includes what that gained; had the two crystals been their only source, with pure elements left over, the same cells would give 0.25 J/m², or less if those elements reacted in turn"]}, "run_times": ["structure search with the learned potential PET-MAD (158 atoms): 1,327 s on 16 vCPUs (AMD EPYC).", "r²SCAN relaxation in our DFT code (158 atoms): 287 s on 16 vCPUs (AMD EPYC).", "r²SCAN single point in our DFT code (158 atoms): 1,173 s on 16 vCPUs (AMD EPYC)."]}